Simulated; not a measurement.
{"formula": "Sr3RhBi", "space_group": "C2/m", "property": "magnetic ground state among collinear orders", "method": {"name": "r²SCAN+rVV10", "program": "dft", "known_error": "On metals with no moment on V to Ni or in an f shell in our tests, it told rightly whether a magnet has a net moment or is an antiferromagnet in 4 of 7, gave moments to 7 of 18 that have no magnetic order, and made weak magnets' moments several times too large. Its competing phases and elements may have used any of our builds. Put on one zero, their energies agreed within 0.13 meV per atom in nine of ten, but about one magnetic run in fifty ended in another state."}, "notes": ["The moments are spins alone, and a site's is that within a sphere whose radius is about 0.4 of its atom's shortest bond.", "The values with spin–orbit coupling rest on a further run, with no atom moved and the spins started along c. All the others leave it out.", "r²SCAN+rVV10 can give a metal moments that are too large, or that the real one lacks, and can choose the wrong order."], "caution": "Some of these results are doubtful; see the notes after them.", "structure": {"cell": {"a": 17.163, "b": 4.562, "c": 9.123, "beta": 96.65}, "sites": [["Sr", "4i", 0.055, 0, 0.1787], ["Sr", "4i", 0.2413, 0, 0.8037], ["Sr", "4i", 0.3901, 0, 0.4481], ["Rh", "4i", 0.2244, 0, 0.4682], ["Bi", "4i", 0.3935, 0, 0.0833]], "relaxed_in": "r²SCAN+rVV10", "starting_structure": "a calculated one from the Alexandria database"}, "values": {"magnetic_order": "antiferromagnetic", "kind_of_order_is_decided_in_this_method": false, "net_moment_μB_per_formula_unit": 0.0, "site_moments_μB": {"Rh": [0.24, -0.24]}, "with_spin_orbit": {"sizes_of_spin_moments_μB": {"Rh": 0.23}}, "without_it_on_the_same_k_points": {"sizes_of_spin_moments_μB": {"Rh": 0.23}}, "list_of_orders": [{"order": "the ground state's order (spins opposed in none of the Rh–Rh pairs at 7.80 Å and all at 8.98 Å)", "energy_meV_per_magnetic_atom": -2.3}, {"order": "parallel spins", "energy_meV_per_magnetic_atom": 0}, {"order": "spins opposed in all of the Rh–Rh pairs at 7.80 Å and none at 8.98 Å", "energy_meV_per_magnetic_atom": 19.3}, {"order": "spins opposed in all of the Rh–Rh pairs at 7.80 Å and all at 8.98 Å", "energy_meV_per_magnetic_atom": 22}]}, "ground_state": {"method": "r²SCAN+rVV10", "program": "dft", "energy_above_hull_meV_per_atom": 110}, "notes_on_the_results": {"notes": ["By their coarse meshes of k-points, the list's energies can be several meV off.", "The magnetic order is undecided, since the lowest states are too close to rank with confidence. The values are for one of them. Spins are parallel out to 8.88 Å, and opposed in all of the Rh–Rh pairs at 8.98 Å and in none at 9.03 Å. The spins form alternating (001) layers, 9.1 Å apart.", "This is the lowest state found from 13 collinear starts. The list's distances and energies, per Rh, are from rougher runs with fewer k-points, on the structure relaxed from parallel spins. With the two compared states relaxed and with the full k-points, this state lies 2.0 meV per Rh below parallel spins. The list leaves out the state without moments, which lies at +25."]}}